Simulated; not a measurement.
{"formula": "Au4Ga2Sn", "space_group": "Cmmm", "property": "Mössbauer parameters", "of": {"nucleus": "197Au"}, "method": {"name": "r²SCAN", "program": "dft", "known_error": "Those of linear gold(I) were 11 to 38% too small, and those of square-planar gold(III) up to 1.9 mm/s off, most of all where the measured one is near zero."}, "notes": ["Spin–orbit coupling is left out, which can move the gradients at and beside Au and Sn. In our tests it moved some heavy elements' by next to nothing, and Bi's in Bi₂Se₃ by over half.", "The line was fitted to shifts from −1.47 to +2.45 mm/s, so one outside that range may be further off."], "caution": "Some of these results are doubtful; see the notes after them.", "values": {"sites": {"Au1": {"isomer_shift_mm_per_s": null, "quadrupole_splitting_mm_per_s": 1.29, "Vzz_1e21_V_per_m2": 11.3, "asymmetry": 0.68, "Vzz_axis": "along c"}, "Au2": {"isomer_shift_mm_per_s": null, "quadrupole_splitting_mm_per_s": -0.24, "Vzz_1e21_V_per_m2": -2.17, "asymmetry": 0.41, "Vzz_axis": "along a"}}}, "structure": {"cell": {"a": 7.6, "b": 10.097, "c": 3.562}, "sites": [["Au", "4g", 0.1949, 0, 0], ["Au", "4j", 0, 0.1951, 0.5], ["Ga", "4e", 0.25, 0.25, 0], ["Sn", "2c", 0.5, 0, 0.5]], "relaxed_in": "r²SCAN", "starting_structure": "a calculated one from the Alexandria database"}, "ground_state": {"method": "r²SCAN", "program": "dft", "energy_above_hull_meV_per_atom": 67, "magnetic_order": "none"}, "notes_on_the_results": {"notes": ["The parameters are for atoms at rest. Velocities are for the γ ray of 77.3 keV. The splitting has the sign of eQVzz, for the ground level's tabulated quadrupole moment Q of +547 mb (Stone, IAEA, INDC(NDS)-0833, 2021). A site's number counts its element's sites in the structure's order.", "At Au1 the isomer shift comes out as +3.11 mm/s.", "At Au2 the isomer shift comes out as +3.76 mm/s.", "At Au2, a coarser mesh of k-points changes the quadrupole splitting by 0.02 mm/s.", "By Löwdin's projections in the DFT code, Au1's d orbitals hold 9.66 electrons, and dxy + dx²−y² − (dxz + dyz)/2 − dz² is −0.08, with z along the axis of Vzz; Au2's d orbitals hold 9.63 electrons, and dxy + dx²−y² − (dxz + dyz)/2 − dz² is +0.03, with z along the axis of Vzz. These counts move charge from anions to cations, so they compare only between sites with like neighbours, and to about 0.03 electron. A positive imbalance makes Vzz more positive, but uneven p orbitals, which aren't counted, often outweigh it.", "The isomer shift is against a source in Pt, from the density at the nucleus by a straight line that is fitted to the measured shifts of 12 sites. It misses those by nearly a fifth of their range, so the shift isn't given as a value."]}, "run_times": {"this_property": ["r²SCAN single point with electric field gradients (7 atoms, 2,880 k-points): 39 s on 4 vCPUs (Intel Xeon).", "r²SCAN single point with electric field gradients on a coarser k-mesh as a check (7 atoms, 1,400 k-points): 56 s on 4 vCPUs (Intel Xeon).", "r²SCAN single point (7 atoms, 660 k-points): 21 s on 4 vCPUs (AMD EPYC).", "Together these used 7.7 vCPU-minutes."]}}